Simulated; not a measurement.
{"formula": "Ca2CrSbO6", "space_group": "P2_1/m", "property": "effective masses", "method": {"name": "r²SCAN+U without spin–orbit coupling or phonons, as the bare bands' conductivity masses, averaged over each edge's carriers at 300 K", "program": "The DFT code and BoltzTraP2 26.3.1"}, "notes": ["A carrier's mass is the harmonic mean over directions.", "The distance to the next band is the least at one k-point, among the states within 0.1 eV of the edge.", "The moments are held in their order, which a real crystal may have lost at 300 K. Another order, even of nearly the same energy, can halve or double a heavy mass.", "These masses can depend strongly on the U, and with the same U two codes differed by a quarter in one of our tests. Real carriers in such a crystal may hop as small polarons, which are left out.", "Coordinates of k are in the reciprocal axes of the conventional cell.", "The remaining notes are on the crystal's structure and ground state.", "In our tests on oxides, the gap in r²SCAN with a U missed measured ones by 0.5 eV on average, and was about as often too wide as too narrow.", "r²SCAN+U can choose the wrong magnetic order, or give one to a crystal that really has none."], "caution": "Some of these results are doubtful; see the notes after them.", "values": {"electron_mass_mₑ": 1.1, "electron_masses_by_direction_mₑ": {"at 6° from c": 0.79, "at 6° from the normal to the bc plane": 0.87, "along b": 2.3}, "electron_density_of_states_mass_mₑ": 1.1, "effective_density_of_conduction_states_at_300_K_per_cm3": 3e+19, "conduction_bottom_at": "zone-boundary point k = (0.5, 0, −0.5)", "distance_to_the_next_conduction_band_of_its_spin_eV": 0.79, "hole_mass_mₑ": 8.0, "hole_masses_by_direction_mₑ": {"at 6° from the normal to the ab plane": 5.4, "along b": 6.8, "at 6° from a": 23}, "hole_density_of_states_mass_mₑ": 6.7, "effective_density_of_valence_states_at_300_K_per_cm3": 4.4e+20, "valence_top_at": "zone-boundary point k = (0, 0.5, 0)", "distance_to_the_next_valence_band_of_its_spin_eV": 0.02}, "structure": {"cell": {"a": 5.385, "b": 7.739, "c": 5.526, "beta": 90.03}, "sites": [["Ca", "2e", 0.0153, 0.25, 0.4357], ["Ca", "2e", 0.4952, 0.25, 0.9597], ["Cr", "2a", 0, 0, 0], ["Sb", "2d", 0.5, 0, 0.5], ["O", "2e", 0.5943, 0.25, 0.5274], ["O", "2e", 0.9174, 0.25, 0.0253], ["O", "4f", 0.2061, 0.0463, 0.6991], ["O", "4f", 0.3029, 0.0469, 0.2083]], "relaxed_in": "r²SCAN+U (U = 1 eV on Cr)", "starting_structure": "a calculated one from the Materials Project"}, "ground_state": {"method": "r²SCAN+U", "program": "dft", "energy_above_hull_meV_per_atom": 29, "magnetic_order": "antiferromagnetic"}, "notes_on_the_results": {"notes": ["The remaining notes are on the crystal's structure and ground state.", "The crystal lies 29 meV per atom above another structure of this formula, one from OQMD in space group P2_1/c."], "on_the_method": {"known_error": "We have no test on magnets or on bands as narrow as its holes', whose masses depend strongly on the functional and the U, and whose real carriers often hop as small polarons."}}, "run_times": {"this_property": ["r²SCAN+U single point with band energies, 5 runs (20 atoms, 180 k-points, spin-polarised): from 33 s (bands at 122 k-points) to 63 s (bands at 264 k-points) on 16 vCPUs (AMD EPYC), summing to 4.1 min.", "BoltzTraP2, band interpolation and Boltzmann transport (20 atoms, 8 bands, 639 irreducible k-points): 8 s on 4 vCPUs (AMD EPYC).", "Together these used 66 vCPU-minutes."]}}